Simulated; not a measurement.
{"material": "amorphous Si₃₇La₃₆Hf₂₇ oxide", "nominal_atomic_percent": {"Hf": 9.57, "La": 12.77, "O": 64.54, "Si": 13.12}, "how_its_cells_were_made": "The learned potential PET-MAD-S 1.6 cooled 6 melts of about 99 atoms (starting temperature 4100 to 4400 K) at 89 to 98 K/ps, with its pressure corrected to DFT's, to 45% of their starting temperature, and then to 300 K in a few ps. VASP, in r²SCAN+rVV10 without spin, then relaxed each glass's atoms and volume at 0 K. Springs kept the hot anions from pairing. So fast a quench leaves more disorder than a real glass has, and the composition may really crystallise or unmix.", "cells": 6, "density": {"method": "The volume that VASP's r²SCAN+rVV10 gave after the learned potential's quench.", "known_error": "It was 4% from the measured density (root mean square) in 45 oxide glasses and dense films.", "g_per_cm3": 5.76}, "thermal_conductivity": {"method": "Calculated by the harmonic theory of Allen and Feldman, in r²SCAN+rVV10 without spin, by our plane-wave PAW DFT code. That relaxed each cell's atoms again at its volume, to 0.003 eV/Å, and found its force constants by perturbation theory, at 500 eV and Γ. They were interpolated to 4×4×4 wavevectors, with the long-ranged forces of the Born charges. A mode's diffusivity sums its couplings to the others by the heat flux, and we gave that sum's delta function a Gaussian's standard deviation of 1.1 to 1.2 meV, which is four spacings of the lower half of the modes. The modes have Bose–Einstein statistics, and the structure is frozen at every temperature. Anharmonicity, the long free paths of sound waves, any electrons' heat and a film's interfaces are left out.", "known_error": "It usually reads low, and it failed its check on films. For about 55 bulk oxide glasses at room temperature, it gave a median 0.8 of the measured value, and 0.65 to 1.1 for eight in ten. About a quarter of those were measured as diffusivities, which we multiplied by our own heat capacities. For 19 oxide and nitride films the median was 0.8 too, but that range was 0.5 to 1.6, and it predicted the changes between one laboratory's films no better than assuming none. In–Zn and In–Ga–Zn oxides read 0.45 to 0.75, and no oxide of Hf or Zr could be checked. Other temperatures are nearly unchecked, and the cold values can be much lower still, as Si₃N₄'s was at 100 K.", "numerical_tests": "In tests on three to fourteen oxide cells each, other k-points, a higher cutoff or HSE06 moved the value at 300 K by under 2%. Twice the atoms moved Al₂O₃'s by 2%, and SiO₂'s by −1 ± 8%. VASP's force constants, with our own sum, agreed within 3% in two cells.", "at_300_k_w_per_m_k": 0.627, "its_standard_error_over_the_cells": 0.02, "by_cell_at_300_k_w_per_m_k": {"1": 0.603, "2": 0.622, "3": 0.693, "4": 0.572, "5": 0.633, "6": 0.637}, "thermal_diffusivity_at_300_k_mm2_per_s": 0.296, "by_temperature_w_per_m_k": {"100 K": 0.345, "150 K": 0.455, "200 K": 0.532, "250 K": 0.587, "300 K": 0.627, "400 K": 0.678, "500 K": 0.709, "600 K": 0.728}}, "minimum_thermal_conductivity": {"method": "Cahill and Pohl's formula, for comparison, with the speeds of sound from Voigt's averages of VASP's r²SCAN+rVV10 elastic constants. For those a learned potential proposed how the ions follow a strain.", "known_error": "For about 75 oxides and nitrides, the value at 300 K was a median 1.0 times the measured one, and 0.7 to 1.6 for eight in ten. Such cells' Young's moduli average about a fifth under the measured ones, so the speeds are probably a tenth low.", "longitudinal_and_transverse_speeds_km_per_s": [4.6, 2.4], "at_300_k_w_per_m_k": 0.82, "at_high_temperature_w_per_m_k": 0.9}, "thermodynamics": {"method": "Our harmonic sums over the same r²SCAN+rVV10 modes of our DFT code, at constant volume.", "known_error": "They weren't checked against measurements. They leave out anharmonicity, expansion, the glass transition and the configurational entropy.", "heat_capacity_j_per_g_k": {"100 K": 0.163, "150 K": 0.236, "200 K": 0.292, "250 K": 0.335, "300 K": 0.368, "400 K": 0.413, "500 K": 0.441, "600 K": 0.459}, "vibrational_entropy_at_300_k_j_per_k_and_mole_of_atoms": 20.0, "zero_point_energy_mev_per_atom": 75.9}, "vibrations": {"method": "Our sums over the same harmonic r²SCAN+rVV10 modes and Allen–Feldman diffusivities of our DFT code, with the cells pooled. A participation ratio is 1 where all atoms share a mode's energy equally.", "known_error": "They weren't checked against measurements. In four cells of various glasses, VASP's wavenumbers agreed within about 5 cm⁻¹ (root mean square). So small a cell describes the lowest band poorly, and overstates a localised mode's participation ratio.", "columns": ["per cent of the modes", "their mean diffusivity in mm²/s", "per cent of the conductivity at 300 K", "their mean participation ratio at Γ", "per cent of the infrared intensity at Γ, by the Born charges of every cell"], "by_wavenumber_per_cm": {"0 to 100": [10.9, 0.516, 26.1, 0.21, 1.0], "100 to 200": [18.6, 0.329, 27.5, 0.33, 7.9], "200 to 300": [15.5, 0.244, 15.7, 0.37, 13.5], "300 to 400": [12.4, 0.248, 11.5, 0.31, 11.7], "400 to 500": [11.2, 0.244, 8.8, 0.32, 12.6], "500 to 600": [9.5, 0.236, 6.2, 0.29, 9.4], "600 to 700": [4.4, 0.174, 1.8, 0.14, 5.7], "700 to 800": [2.3, 0.055, 0.2, 0.08, 3.0], "800 to 900": [5.0, 0.079, 0.5, 0.09, 10.5], "900 to 1000": [6.5, 0.155, 1.0, 0.14, 15.9], "1000 to 1100": [3.3, 0.2, 0.5, 0.1, 7.9], "1100 to 1200": [0.4, 0.08, 0.0, 0.03, 1.0]}}, "dielectric_response": {"method": "Perturbation theory in r²SCAN+rVV10 by our DFT code, on a shifted 2×2×2 mesh, with the ions' part from the harmonic modes at Γ. One soft mode can dominate that part in a cell, so these are medians over every cell.", "known_error": "These weren't themselves checked against measurements. In 356 oxide cells both constants were a median 2% above those of a method in VASP, whose static constant erred by about 25% against measured oxides. That one was 1.6 to 1.8 times too high for five of nine films with much La or Zr, and only 0.4 to 0.6 of the four highest measured constants, those of Nb₂O₅, SrTa₂O₆, LaLuO₃ and a bismuth borate.", "electronic_dielectric_constant": 3.49, "static_dielectric_constant": 14.7, "mean_born_charges_e": {"Hf": 4.69, "La": 4.09, "O": -2.17, "Si": 3.32}}, "run_times": ["r²SCAN+rVV10 relaxation, perturbation theory with a field and Allen–Feldman sums in our DFT code, 6 runs (96 to 104 atoms): 551 to 786 s each on 16 vCPUs (AMD EPYC)."]}